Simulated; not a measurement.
{"formula": "Mg2PdBi2", "space_group": "Ibam", "property": "plasma frequency and Fermi velocity", "method": {"name": "r²SCAN", "program": "The DFT code and BoltzTraP2 26.3.1", "known_error": "In our tests on 28 metals, its plasma frequencies missed the measured ones by 13% in the median and were mostly too high, most of all in the magnets Fe and FeSn, at 1.7 and 2.6 times the measured."}, "notes": ["BoltzTraP2 interpolated the bands from 1024 irreducible k-points. The sums over the Fermi surface are at 300 K, without spin–orbit coupling. The plasma frequency is Drude's, unscreened. All electrons are taken to have one mean free path λ, which isn't calculated. Correlations that make electrons heavier are left out."], "structure": {"cell": {"a": 6.338, "b": 12.62, "c": 6.042}, "sites": [["Mg", "8j", 0.1927, 0.4031, 0], ["Pd", "4a", 0, 0, 0.25], ["Bi", "8j", 0.2297, 0.1522, 0]], "relaxed_in": "r²SCAN", "starting_structure": "a calculated one from the Alexandria database"}, "values": {"plasma_frequency_eV": 4.12, "rms_fermi_velocity_1e5_m_per_s": 6.19, "resistivity_times_mean_free_path_1e-16_ohm_m2": 18.9, "lowest_plasma_frequency_eV": 3.9, "highest_plasma_frequency_eV": 4.36, "resistivity_times_mean_free_path_along_best_axis_1e-16_ohm_m2": 17.5, "resistivity_times_mean_free_path_along_worst_axis_1e-16_ohm_m2": 20.7}, "ground_state": {"method": "r²SCAN", "program": "dft", "energy_above_hull_meV_per_atom": 67, "magnetic_order": "none"}, "notes_on_the_results": {"notes": ["The plasma frequency is 4.36 eV along b, 4.08 along c and 3.90 along a, with a root mean square of 4.12. On their own k-mesh, these sums have 0.41 states per eV and atom at the Fermi level.", "The resistivity times λ is 17.5 × 10⁻¹⁶ Ω m² along b, 18.8 along c and 20.7 along a, with a harmonic mean of 18.9."]}, "run_times": {"this_property": ["r²SCAN single point with band energies, 7 runs (10 atoms, 200 k-points): from 9 s (bands at 65 k-points) to 29 s (bands at 1,024 k-points) on 16 vCPUs (AMD EPYC), summing to 2.2 min.", "BoltzTraP2, band interpolation and Boltzmann transport, 4 runs (10 atoms, 6 bands): from 4 s (65 irreducible k-points) to 9 s (1,024 irreducible k-points) on 4 vCPUs (AMD EPYC), summing to 26 s.", "Together these used 38 vCPU-minutes."]}}